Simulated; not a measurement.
{"formula": "BiGaSe3", "space_group": "P2_1/m", "property": "effective masses", "method": {"name": "r²SCAN+rVV10 without spin–orbit coupling or phonons, as the bare bands' conductivity masses, averaged over each edge's carriers at 300 K", "program": "The DFT code and BoltzTraP2 26.3.1", "known_error": "Without spin–orbit coupling, masses in compounds of Tl, Pb, Bi, Po or At can be far off, and in our tests on two lead chalcogenides were about four times the measured ones or more."}, "notes": ["A carrier's mass is the harmonic mean over directions.", "The distance to the next band is the least at one k-point, among the states within 0.1 eV of the edge.", "Spin–orbit coupling on its heavy atoms can change the masses markedly.", "Coordinates of k are in the reciprocal axes of the conventional cell.", "The remaining notes are on the crystal's structure and ground state.", "The ground state's two gaps alone don't show whether spin–orbit coupling has inverted the bands.", "Without spin–orbit coupling, the gap in r²SCAN+rVV10 of a compound of Pb, Bi or Po can be far wider than the real one, as it is in PbTe and Bi₂Te₃.", "With spin–orbit coupling a gap in r²SCAN+rVV10 is usually too narrow, unless the bands are inverted, so it needn't be nearer the real one than the gap without."], "caution": "Some of these results are doubtful; see the notes after them.", "values": {"electron_mass_mₑ": 0.28, "electron_masses_by_direction_mₑ": {"along a": 0.16, "along b": 0.24, "along c": 3.8}, "electron_density_of_states_mass_mₑ": 0.61, "effective_density_of_conduction_states_at_300_K_per_cm3": 1.2e+19, "conduction_bottom_at": "Γ", "distance_to_the_next_conduction_band_eV": 0.52, "hole_mass_mₑ": 0.69, "hole_masses_by_direction_mₑ": {"along a": 0.41, "along b": 0.57, "along c": 5.6}, "hole_density_of_states_mass_mₑ": 1.5, "effective_density_of_valence_states_at_300_K_per_cm3": 4.7e+19, "valence_top_at": "near k = (0.5, 0.12, 0)", "distance_to_the_next_valence_band_eV": 0.18}, "structure": {"cell": {"a": 7.664, "b": 3.89, "c": 10.045, "beta": 89.85}, "sites": [["Bi", "2e", 0.2114, 0.25, 0.0657], ["Ga", "2e", 0.4475, 0.25, 0.6215], ["Se", "2e", 0.01, 0.25, 0.8204], ["Se", "2e", 0.5048, 0.25, 0.8479], ["Se", "2e", 0.7086, 0.25, 0.4728]], "relaxed_in": "r²SCAN+rVV10", "starting_structure": "a calculated one from the Alexandria database"}, "ground_state": {"method": "r²SCAN+rVV10", "program": "dft", "energy_above_hull_meV_per_atom": 102, "magnetic_order": "none"}, "notes_on_the_results": {"notes": ["With spin–orbit coupling the conduction bottom is at a point near k = (0, 0, 0.17), so the electrons' masses may differ from these.", "The remaining notes are on the crystal's structure and ground state.", "Another structure of this formula, one from Alexandria in space group Ama2, lies 67 meV per atom below the crystal."]}, "run_times": {"this_property": ["r²SCAN+rVV10 single point with band energies, 6 runs (10 atoms, 72 k-points): from 11 s (bands at 52 k-points) to 51 s (bands at 320 k-points) on 16 vCPUs (AMD EPYC), summing to 2.7 min.", "r²SCAN+rVV10 single point with band energies (10 atoms, 72 k-points, bands at 1 k-point): 14 s on 4 vCPUs (AMD EPYC).", "BoltzTraP2, band interpolation and Boltzmann transport (10 atoms, 3 bands, 770 irreducible k-points): 24 s on 4 vCPUs (AMD EPYC).", "Together these used 45 vCPU-minutes."]}}